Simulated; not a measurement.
{"material": "amorphous Si₅₇B₄₃ oxide", "nominal_atomic_percent": {"B": 15.44, "O": 64.09, "Si": 20.47}, "how_its_cells_were_made": "The learned potential PET-MAD-S 1.6 cooled 6 melts of about 103 atoms (starting temperature 4400 to 4500 K) at 120 K/ps, with its pressure corrected to DFT's, to 45% of their starting temperature, and then to 300 K in a few ps. VASP, in r²SCAN+rVV10 without spin, then relaxed each glass's atoms and volume at 0 K. Springs kept the hot anions from pairing. So fast a quench leaves more disorder than a real glass has, and the composition may really crystallise or unmix.", "cell": "Number 6 of 6. One cell's values scatter about the glass's.", "atoms_in_the_cell": {"B": 16, "O": 66, "Si": 21}, "structure": {"method": "A learned potential's quench, last relaxed in r²SCAN+rVV10 by our DFT code.", "cubic_cell_side_angstrom": 11.687, "positions_angstrom": {"B": [[8.83, 0.98, 5.96], [4.59, 3.48, 5.54], [10.35, 3.89, 10.91], [3.97, 10.66, 1.15], [3.61, 6.56, 2.6], [8.95, 9.88, 3.58], [1.48, 9.05, 0.6], [11.11, 1.45, 6.68], [5.72, 2.55, 0.69], [1.15, 0.02, 7.97], [10.19, 0.32, 0.51], [4.31, 3.79, 7.96], [7.61, 7.35, 8.87], [3.21, 10.36, 7.56], [3.52, 5.67, 4.98], [0.9, 6.19, 9.12]], "O": [[9.97, 4.05, 3.85], [6.64, 8.33, 9.09], [11.26, 2.53, 5.83], [2.13, 5.15, 11.45], [0.07, 6.89, 9.95], [1.96, 7.84, 0.14], [5.39, 11.15, 4.81], [1.67, 9.34, 1.94], [6.95, 1.14, 3.49], [3.37, 4.77, 7.93], [5.07, 8.58, 4.44], [8.81, 2.12, 5.19], [4.93, 9.85, 1.74], [0.06, 6.24, 0.89], [6.47, 8.35, 6.59], [4.88, 3.25, 6.86], [1.73, 6.86, 8.26], [3.6, 4.32, 5.14], [0.88, 11.19, 9.2], [3.71, 10.64, 11.5], [10.52, 9.6, 9.71], [9.97, 5.2, 10.91], [2.87, 6.46, 5.91], [6.97, 7.99, 1.87], [9.94, 0.7, 6.72], [0.94, 4.82, 9.17], [9.36, 2.96, 10.74], [7.08, 6.3, 8.2], [11.64, 3.48, 11.14], [5.84, 10.7, 10.04], [2.38, 6.15, 2.19], [2.17, 11.19, 7.22], [9.05, 1.02, 0.77], [3.55, 10.11, 8.87], [10.72, 1.55, 3.45], [0.88, 11.38, 3.47], [9.99, 10.72, 3.91], [5.68, 8.43, 11.42], [3.96, 9.79, 6.57], [7.76, 0.14, 5.88], [0.82, 9.9, 11.46], [4.35, 7.14, 8.08], [2.34, 2.79, 10.29], [6.93, 2.4, 0.06], [9.21, 8.62, 3.09], [10.71, 0.15, 10.95], [3.95, 0.85, 9.68], [4.03, 6.24, 3.84], [7.65, 10.27, 3.77], [5.59, 2.79, 2.02], [8.09, 9.54, 10.83], [8.89, 7.56, 9.23], [9.92, 7.8, 11.57], [0.47, 1.09, 7.46], [8.72, 6.01, 2.49], [7.37, 7.18, 4.31], [4.56, 2.47, 11.67], [4.69, 3.3, 9.18], [7.36, 3.9, 3.56], [2.97, 10.06, 4.17], [10.84, 11.4, 1.54], [5.28, 2.74, 4.64], [8.88, 3.56, 1.49], [4.43, 7.23, 1.73], [5.58, 6.25, 5.98], [3.16, 11.43, 1.95]], "Si": [[5.83, 7.07, 7.43], [11.02, 0.0, 3.11], [5.5, 8.37, 1.33], [8.73, 4.42, 2.86], [4.34, 9.92, 5.0], [3.06, 6.3, 7.52], [2.14, 10.57, 2.9], [10.23, 2.62, 4.57], [4.24, 11.0, 10.02], [6.92, 11.55, 4.5], [11.61, 10.63, 10.35], [8.52, 2.48, 0.34], [8.09, 7.45, 2.9], [3.9, 2.37, 10.22], [9.37, 8.68, 10.32], [6.33, 2.64, 3.45], [6.11, 7.6, 5.18], [6.55, 9.3, 10.38], [1.68, 6.36, 0.76], [10.84, 6.51, 11.26], [1.36, 4.04, 10.53]]}}, "density": {"method": "The volume that VASP's r²SCAN+rVV10 gave after the learned potential's quench.", "known_error": "It was 4% from the measured density (root mean square) in 45 oxide glasses and dense films.", "caution": "Some of these results are doubtful; see the notes after them.", "g_per_cm3": 1.89, "notes_on_the_results": {"caution": ["In this cell, 12% of the volume lies over 2.2 Å from any atom, where silica's cells have under 10%. Such holes can put the density, the conductivity and the dielectric constants far under a dense film's."]}}, "thermal_conductivity": {"method": "Calculated by the harmonic theory of Allen and Feldman, in r²SCAN+rVV10 without spin, by our plane-wave PAW DFT code. That relaxed the cell's atoms again at its volume, to 0.003 eV/Å, and found its force constants by perturbation theory, at 500 eV and Γ. They were interpolated to 4×4×4 wavevectors, with the long-ranged forces of the Born charges. A mode's diffusivity sums its couplings to the others by the heat flux, and we gave that sum's delta function a Gaussian's standard deviation of 1.7 meV, which is four spacings of the lower half of the modes. The modes have Bose–Einstein statistics, and the structure is frozen at every temperature. Anharmonicity, the long free paths of sound waves, any electrons' heat and a film's interfaces are left out.", "known_error": "It usually reads low, and it failed its check on films. For about 55 bulk oxide glasses at room temperature, it gave a median 0.8 of the measured value, and 0.65 to 1.1 for eight in ten. About a quarter of those were measured as diffusivities, which we multiplied by our own heat capacities. For 19 oxide and nitride films the median was 0.8 too, but that range was 0.5 to 1.6, and it predicted the changes between one laboratory's films no better than assuming none. In–Zn and In–Ga–Zn oxides read 0.45 to 0.75, and no oxide of Hf or Zr could be checked. Other temperatures are nearly unchecked, and the cold values can be much lower still, as Si₃N₄'s was at 100 K.", "at_300_k_w_per_m_k": 0.651, "along_x_y_and_z_at_300_k_w_per_m_k": [0.706, 0.556, 0.691], "by_temperature_w_per_m_k": {"100 K": 0.33, "150 K": 0.449, "200 K": 0.535, "250 K": 0.6, "300 K": 0.651, "400 K": 0.725, "500 K": 0.776, "600 K": 0.811}}, "dielectric_response": {"method": "Perturbation theory in r²SCAN+rVV10 by our DFT code, on a shifted 2×2×2 mesh, with the ions' part from the harmonic modes at Γ. One soft mode can dominate that part in a cell.", "known_error": "These weren't themselves checked against measurements. In 356 oxide cells both constants were a median 2% above those of a method in VASP, whose static constant erred by about 25% against measured oxides. That one was 1.6 to 1.8 times too high for five of nine films with much La or Zr, and only 0.4 to 0.6 of the four highest measured constants, those of Nb₂O₅, SrTa₂O₆, LaLuO₃ and a bismuth borate.", "electronic_dielectric_constant": 2.01, "static_dielectric_constant": 3.48, "mean_born_charges_e": {"B": 2.2, "O": -1.54, "Si": 3.17}}, "run_times": ["r²SCAN+rVV10 relaxation, perturbation theory with a field and Allen–Feldman sums in our DFT code (103 atoms): 758 s on 16 vCPUs (AMD EPYC)."]}